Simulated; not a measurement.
{"subject": "A step of wet etching: the Sc–O bond of Sc(OH)F(H₂O)–OSc(OH)₂(H₂O), attacked in water by H₂O₂, keeping its O–O bond, with 3 further water molecules", "context": "The cluster is a free molecule that stands for one site of Sc₂O₃, with no lattice to hold it. A metal starts with at most four neighbours here, fewer than it has in many solids, and so may react far more easily than its film. Its levels include its uptake of water, which is taken to be fast, so they aren't like for like with a nonmetal's. It can take up only the case's own few waters, which it shares with any second metal, so it may still have too few. The etchant is met in peroxide baths. Clusters and etchants are crossed systematically, so this needn't be a workable etch, and one step's rate isn't a film's etch rate.", "cluster_smiles": "[OH][Sc]([OH])(<-[OH2])[O:2][Sc:1]([OH])(<-[OH2])[F]", "etchant_smiles": "[OH:3]O", "numbered_atoms": "1 is the centre, 2 leaves it, and 3 or an atom like it attacks. Protons on N, O, S and halogens are free to move, so the names are of the starting forms.", "total_charge": 0, "method": {"search": "A learned potential (OrbMol-v2), with a correction for the solvent that we fitted to DFT, searched at random for the complexes, intermediates and saddles, with protons passing directly or by way of the other molecules. It kept only paths on which the named etchant breaks the named bond, though a water may bind the centre too, and which leave the cluster's other bonds whole. So an attack by another of the molecules, on another bond or on a capping group may be faster. It also left out structures with a further bridge to a metal, which can be much lower. Most of that search ran on a quicker network that we taught to copy the potential, which then refined the lowest. A second search tried more of the waters on each metal, and other ways of sharing them and their protons, at the minima and saddles of the likelier paths, and a third did so again at those that then seemed to decide the barrier. DFT converged those that seemed clearly lower, and ωB97M-V chose among them. B3LYP-D4 binds each of a metal's ligands about 10 kJ/mol more weakly than ωB97M-V. That, and its liking for H₃O⁺, were then allowed for in choosing those forms, the paths and the side wells. All structures are closed shells, so no path by way of radicals, or of the solid's own electrons and holes, was searched.", "structures_and_vibrations": "B3LYP-D4 in PySCF, in a C-PCM continuum of water with SMD's radii (but at least 2 Å for metals), then converged the lowest candidates, followed each saddle downhill to both its ends by relaxations in short steps, and gave the vibrations, by differences of its forces. Its basis is def2-SVP on H to F, and def2-TZVP on heavier atoms without the main groups' f functions, with diffuse functions on N, chalcogens and halogens. Every structure, vibration and energy here is from DFT or beyond. ", "energies": "Final energies are single points by PySCF, in the def2-TZVPD basis with density fitting, in SMD's continuum of water at 25 °C, with SMD18's radii for Br and I and at least 2 Å for each metal. Elements past Kr have def2's scalar-relativistic core potentials, and there is no other relativity, no spin–orbit coupling and no counterpoise correction. The second continuum is C-PCM, with 1.2 times the van der Waals radii (1.32 Å for H, and at least 2.4 Å for metals) and no surface tensions. The values in a vacuum are on the same structures. There most ions with two or more negative charges don't bind their last electrons, which only the basis holds in. CCSD(T) is a composite estimate of its basis limit in a vacuum, with ωB97M-V's solvation energy added: Hartree–Fock in quadruple zeta, MP2's correlation extrapolated from triple and quadruple zeta (both by PySCF), and Psi4's DLPNO-CCSD(T) less its local MP2 in triple zeta, with its normal cut-offs, but for a tight one on pairs and looser ones on triples. The bases are jun-cc-pV(n+d)Z for H, B to F and Al to Cl, cc-pwCVnZ for the d block, and aug-cc-pwCVnZ less its highest diffuse shell for the heavier p block, with core potentials from Cu on. The d block's outer cores and the heavier p block's d shells are correlated, and other cores are frozen. On 14 small reactions of ours, the local approximation was 0.014 eV (0.6% of their mean size) from canonical CCSD(T) on average, and at most 0.04 eV (3%), and bound every complex a little too weakly.", "charges_and_bond_orders": "Charges, Wiberg's bond orders (both in intrinsic atomic orbitals) and frontier levels are ωB97M-V's in SMD. Atoms are numbered by their lines in that point's own structure, and angles are in degrees.", "free_energies": "A free energy adds to each method's energy the zero-point and thermal terms of a rigid rotor and harmonic oscillator, with Grimme's free-rotor entropy for soft modes, at 1 mol/L. Each state is the lowest arrangement that was found for it, with no symmetry number or entropy of conformers, so values are for one bond. Changes of conformer and of hydrogen bonds, the moves of protons away from an intermediate's centre or within the reactants' and products' complexes, and a metal's uptake of water are all taken to be fast.", "barriers_and_rates": "The barrier is the largest rise in free energy along the path, from the separate reactants, their complex, or any intermediate that is reached before that rise's top. B3LYP-D4, with estimated thermal terms, judges which minima off the path are so reached. But where such a minimum seemed deep enough to raise the barrier, and its way in lay within about 30 kJ/mol of that top, ωB97M-V at 25 °C settles it for all methods. Every method's barrier is along the path that is lowest by ωB97M-V, which needn't be its own lowest. Rates are Eyring's, with no tunnelling or recrossing. The continuum is that of pure water at 25 °C at every temperature, which is a rough stand-in for a hot or concentrated bath, and its own entropy is counted in the energy. Bringing molecules together costs a gas's entropy here, so a barrier from the separate reactants probably grows too fast with temperature, by roughly 15 kJ/mol in 100 K, and these rates give no reliable activation energy."}, "known_errors": "These calculations missed their check against measurements, in every method. On 31 measured rates of molecules in water, ωB97M-V's barriers are 13 kJ/mol (17%) off on average, which is over a hundredfold in rate. It orders 49 of 53 clearly different pairs of molecules' rates rightly, but its differences are about as far off as the measured ones are large. Against 19 etch rates of Si, Ge and their compounds, each taken as one site's barrier, it's 27 kJ/mol (30%) off, and orders only 16 of 21 clear pairs rightly, so it doesn't predict selectivities. Its 22 activation energies are 30 kJ/mol (51%) too low on average. No molecule tested an oxidation, fluoride's attack on Si, or any bond of Si or Ge but Si–O, and nothing tested HfO₂, ZrO₂, a low-k film or any III–V compound but AlN. For metals, ωB97M-V's barriers are 15 kJ/mol (29%) too low on average for eight exchanges on dissolved Al and Ga. Against nine etch rates of metals' oxides they are 44 (54%) too low, and order only 8 of 14 clear pairs rightly. In our own tests, three new searches in place of the one, with an earlier and less thorough way of following them up, moved 102 barriers by 4 kJ/mol (6%) on average, 13 of them by over 10, and by at most 26. Converging and vibrating the structures again in a triple-zeta basis on every atom moved 21 smaller cases' barriers by 1.2 kJ/mol (1.4%) on average, and by at most 4. The forces leave out the grid's response. Adding it, on a finer grid, moved 34 structures' free energies by 0.3 kJ/mol on average (0.4% of a typical barrier), and by at most 3.", "separate_reactants": {"about": "The zero of every level is the cluster alone at 1 mol/L, and the etchant together with its waters at 1 mol/L, each in the continuum. The cluster's form has OH(Sc) and OH(Sc)(Sc) in place of the named form's O(Sc)(Sc) and OH₂(Sc), since none was found that is clearly lower by ωB97M-V. Its metal has taken up no more water there, so the other levels include any that it then binds.", "cluster": {"centre": "Sc6", "centre's_charge": 1.51, "centre's_neighbours": [{"atoms": "Sc6–O5", "group": "OH(Sc), which leaves", "length_ang": 2.064, "bond_order": 0.48, "charge": -0.85, "hydrogen_bonds_accepted": 0}, {"atoms": "Sc6–O7", "group": "OH", "length_ang": 1.941, "bond_order": 0.8, "charge": -0.92, "hydrogen_bonds_accepted": 0, "angle_from_the_leaving_atom": 111}, {"atoms": "Sc6–O8", "group": "OH", "length_ang": 2.0, "bond_order": 0.62, "charge": -0.88, "hydrogen_bonds_accepted": 1, "angle_from_the_leaving_atom": 102}, {"atoms": "Sc6–F9", "group": "F", "length_ang": 1.921, "bond_order": 0.65, "charge": -0.63, "hydrogen_bonds_accepted": 0, "angle_from_the_leaving_atom": 110}], "highest_filled_eV": -10.914, "lowest_empty_eV": 0.464, "imaginary_modes_counted_as_real_per_cm": ["29i"]}, "etchant_with_its_waters": {"molecules": "H₂O₂ + 3 H₂O", "highest_filled_eV": -10.452}}, "mechanism": "binding first: the metal takes a new group, beside its waters or in place of one, and the bond breaks afterwards", "lowest_path_found": [{"point": "the reactants' complex", "molecules": "Sc₂H₁₃O₉F + H₂O₂", "free_energy_at_25_C_kJ_per_mol": {"ωB97M-V": -76.3, "PBE0-D3(BJ)": -60.3, "r²SCAN-D4": -80.1, "LC-ωPBE-D3(BJ)": -66.3, "ωB97M-V in C-PCM": -100.9}, "energy_without_thermal_terms_by_ωB97M-V_kJ_per_mol": -162.9, "centre": "Sc6", "centre's_charge": 1.41, "centre's_neighbours": [{"atoms": "Sc6–O5", "group": "OH(Sc), which leaves", "length_ang": 2.089, "bond_order": 0.49, "charge": -0.84, "hydrogen_bonds_accepted": 0}, {"atoms": "Sc6–O7", "group": "OH₂", "length_ang": 2.237, "bond_order": 0.29, "charge": -0.74, "hydrogen_bonds_accepted": 0, "angle_from_the_leaving_atom": 95}, {"atoms": "Sc6–O8", "group": "OH", "length_ang": 2.022, "bond_order": 0.62, "charge": -0.87, "hydrogen_bonds_accepted": 1, "angle_from_the_leaving_atom": 89}, {"atoms": "Sc6–F9", "group": "F", "length_ang": 1.935, "bond_order": 0.65, "charge": -0.62, "hydrogen_bonds_accepted": 0, "angle_from_the_leaving_atom": 101}, {"atoms": "Sc6–O13", "group": "OH₂", "length_ang": 2.241, "bond_order": 0.3, "charge": -0.75, "hydrogen_bonds_accepted": 0, "angle_from_the_leaving_atom": 84}, {"atoms": "Sc6–O14", "group": "OH₂", "length_ang": 2.243, "bond_order": 0.3, "charge": -0.7, "hydrogen_bonds_accepted": 0, "angle_from_the_leaving_atom": 172}]}, {"point": "saddle 1", "what": "Between the two ends of its descents, Sc6–O11 forms.", "unstable_mode_per_cm": "73i", "that_mode_mostly_changes": ["Sc6–O11"], "free_energy_at_25_C_kJ_per_mol": {"ωB97M-V": -55.7, "PBE0-D3(BJ)": -33.7, "r²SCAN-D4": -55.6, "LC-ωPBE-D3(BJ)": -43.2, "ωB97M-V in C-PCM": -83.4}, "energy_without_thermal_terms_by_ωB97M-V_kJ_per_mol": -140.5, "centre": "Sc6", "centre's_charge": 1.41, "centre's_neighbours": [{"atoms": "Sc6–O5", "group": "OH(Sc), which leaves", "length_ang": 2.057, "bond_order": 0.53, "charge": -0.84, "hydrogen_bonds_accepted": 0}, {"atoms": "Sc6–O8", "group": "OH", "length_ang": 2.067, "bond_order": 0.48, "charge": -0.86, "hydrogen_bonds_accepted": 2, "angle_from_the_leaving_atom": 94}, {"atoms": "Sc6–F9", "group": "F", "length_ang": 1.943, "bond_order": 0.62, "charge": -0.63, "hydrogen_bonds_accepted": 0, "angle_from_the_leaving_atom": 98}, {"atoms": "Sc6–O11", "group": "OH(O)", "length_ang": 2.951, "bond_order": 0.09, "charge": -0.4, "hydrogen_bonds_accepted": 0, "angle_from_the_leaving_atom": 69}, {"atoms": "Sc6–O13", "group": "OH", "length_ang": 2.003, "bond_order": 0.64, "charge": -0.88, "hydrogen_bonds_accepted": 1, "angle_from_the_leaving_atom": 89}, {"atoms": "Sc6–O14", "group": "OH₂", "length_ang": 2.266, "bond_order": 0.29, "charge": -0.7, "hydrogen_bonds_accepted": 0, "angle_from_the_leaving_atom": 177}]}, {"point": "intermediate 1", "what": "an intermediate with the bond whole, and a new group other than water on the metal", "molecules": "Sc₂H₁₅O₁₁F", "free_energy_at_25_C_kJ_per_mol": {"ωB97M-V": -86.7, "PBE0-D3(BJ)": -62.6, "r²SCAN-D4": -88.8, "LC-ωPBE-D3(BJ)": -74.5, "ωB97M-V in C-PCM": -115.4}, "energy_without_thermal_terms_by_ωB97M-V_kJ_per_mol": -151.9, "centre": "Sc6", "centre's_charge": 1.4, "centre's_neighbours": [{"atoms": "Sc6–O5", "group": "OH(Sc), which leaves", "length_ang": 2.069, "bond_order": 0.51, "charge": -0.82, "hydrogen_bonds_accepted": 0}, {"atoms": "Sc6–O7", "group": "OH₂", "length_ang": 2.201, "bond_order": 0.33, "charge": -0.75, "hydrogen_bonds_accepted": 0, "angle_from_the_leaving_atom": 86}, {"atoms": "Sc6–O8", "group": "OH", "length_ang": 2.026, "bond_order": 0.61, "charge": -0.91, "hydrogen_bonds_accepted": 1, "angle_from_the_leaving_atom": 97}, {"atoms": "Sc6–F9", "group": "F", "length_ang": 1.938, "bond_order": 0.64, "charge": -0.62, "hydrogen_bonds_accepted": 0, "angle_from_the_leaving_atom": 98}, {"atoms": "Sc6–O11", "group": "OH(O)", "length_ang": 2.28, "bond_order": 0.27, "charge": -0.45, "hydrogen_bonds_accepted": 0, "angle_from_the_leaving_atom": 92}, {"atoms": "Sc6–O14", "group": "OH₂", "length_ang": 2.257, "bond_order": 0.29, "charge": -0.7, "hydrogen_bonds_accepted": 0, "angle_from_the_leaving_atom": 168}]}, {"point": "saddle 2", "what": "Between the two ends of its descents, H23 moves from O11 to O12.", "unstable_mode_per_cm": "385i", "that_mode_mostly_changes": ["O12–H23", "O11–H23"], "free_energy_at_25_C_kJ_per_mol": {"ωB97M-V": -91.1, "PBE0-D3(BJ)": -67.8, "r²SCAN-D4": -93.9, "LC-ωPBE-D3(BJ)": -79.8, "ωB97M-V in C-PCM": -119.1}, "energy_without_thermal_terms_by_ωB97M-V_kJ_per_mol": -152.0, "note": "By ωB97M-V, with the thermal terms, it lies under a neighbouring minimum, and so is no barrier from that side.", "centre": "Sc6", "centre's_charge": 1.39, "centre's_neighbours": [{"atoms": "Sc6–O5", "group": "OH(Sc), which leaves", "length_ang": 2.068, "bond_order": 0.51, "charge": -0.84, "hydrogen_bonds_accepted": 0}, {"atoms": "Sc6–O7", "group": "OH₂", "length_ang": 2.21, "bond_order": 0.32, "charge": -0.75, "hydrogen_bonds_accepted": 0, "angle_from_the_leaving_atom": 86}, {"atoms": "Sc6–O8", "group": "OH", "length_ang": 2.03, "bond_order": 0.61, "charge": -0.92, "hydrogen_bonds_accepted": 1, "angle_from_the_leaving_atom": 98}, {"atoms": "Sc6–F9", "group": "F", "length_ang": 1.945, "bond_order": 0.63, "charge": -0.63, "hydrogen_bonds_accepted": 0, "angle_from_the_leaving_atom": 98}, {"atoms": "Sc6–O11", "group": "OH(O)", "length_ang": 2.253, "bond_order": 0.29, "charge": -0.48, "hydrogen_bonds_accepted": 0, "angle_from_the_leaving_atom": 92}, {"atoms": "Sc6–O13", "group": "OH₂", "length_ang": 2.258, "bond_order": 0.29, "charge": -0.7, "hydrogen_bonds_accepted": 0, "angle_from_the_leaving_atom": 169}], "other_changing_bonds": [{"atoms": "O11–H23", "length_ang": 1.159, "bond_order": 0.46}, {"atoms": "O12–H23", "length_ang": 1.259, "bond_order": 0.37}]}, {"point": "intermediate 2", "what": "an intermediate with the bond whole, and a new group other than water on the metal", "molecules": "Sc₂H₁₃O₁₀F + H₂O", "free_energy_at_25_C_kJ_per_mol": {"ωB97M-V": -89.7, "PBE0-D3(BJ)": -68.8, "r²SCAN-D4": -95.2, "LC-ωPBE-D3(BJ)": -74.5, "ωB97M-V in C-PCM": -119.9}, "energy_without_thermal_terms_by_ωB97M-V_kJ_per_mol": -174.8, "centre": "Sc6", "centre's_charge": 1.39, "centre's_neighbours": [{"atoms": "Sc6–O5", "group": "OH(Sc), which leaves", "length_ang": 2.097, "bond_order": 0.47, "charge": -0.82, "hydrogen_bonds_accepted": 0}, {"atoms": "Sc6–O4", "group": "OH₂", "length_ang": 2.272, "bond_order": 0.28, "charge": -0.7, "hydrogen_bonds_accepted": 0, "angle_from_the_leaving_atom": 176}, {"atoms": "Sc6–O8", "group": "OH", "length_ang": 2.019, "bond_order": 0.61, "charge": -0.9, "hydrogen_bonds_accepted": 1, "angle_from_the_leaving_atom": 92}, {"atoms": "Sc6–F9", "group": "F", "length_ang": 1.96, "bond_order": 0.6, "charge": -0.65, "hydrogen_bonds_accepted": 0, "angle_from_the_leaving_atom": 95}, {"atoms": "Sc6–O10", "group": "OH(O)", "length_ang": 2.222, "bond_order": 0.27, "charge": -0.45, "hydrogen_bonds_accepted": 0, "angle_from_the_leaving_atom": 88}, {"atoms": "Sc6–O11", "group": "O(O)", "length_ang": 2.077, "bond_order": 0.43, "charge": -0.56, "hydrogen_bonds_accepted": 1, "angle_from_the_leaving_atom": 97}]}, {"point": "saddle 3", "what": "Between the two ends of its descents, Sc6–O5 breaks.", "unstable_mode_per_cm": "100i", "that_mode_mostly_changes": ["O5–Sc6"], "free_energy_at_25_C_kJ_per_mol": {"ωB97M-V": -46.1, "PBE0-D3(BJ)": -38.1, "r²SCAN-D4": -63.7, "LC-ωPBE-D3(BJ)": -36.9, "ωB97M-V in C-PCM": -73.4}, "energy_without_thermal_terms_by_ωB97M-V_kJ_per_mol": -129.6, "centre": "Sc6", "centre's_charge": 1.46, "centre's_neighbours": [{"atoms": "Sc6–O5", "group": "OH(Sc), which leaves", "length_ang": 3.043, "bond_order": 0.07, "charge": -0.84, "hydrogen_bonds_accepted": 1}, {"atoms": "Sc6–O7", "group": "OH", "length_ang": 1.993, "bond_order": 0.66, "charge": -0.89, "hydrogen_bonds_accepted": 1, "angle_from_the_leaving_atom": 77}, {"atoms": "Sc6–O8", "group": "OH₂", "length_ang": 2.159, "bond_order": 0.34, "charge": -0.77, "hydrogen_bonds_accepted": 0, "angle_from_the_leaving_atom": 54}, {"atoms": "Sc6–F9", "group": "F", "length_ang": 1.911, "bond_order": 0.7, "charge": -0.6, "hydrogen_bonds_accepted": 0, "angle_from_the_leaving_atom": 156}, {"atoms": "Sc6–O10", "group": "O(O)", "length_ang": 2.035, "bond_order": 0.5, "charge": -0.55, "hydrogen_bonds_accepted": 1, "angle_from_the_leaving_atom": 94}, {"atoms": "Sc6–O11", "group": "OH(O)", "length_ang": 2.161, "bond_order": 0.32, "charge": -0.44, "hydrogen_bonds_accepted": 0, "angle_from_the_leaving_atom": 82}]}, {"point": "the products' complex", "molecules": "ScH₆O₅F + ScH₉O₆", "free_energy_at_25_C_kJ_per_mol": {"ωB97M-V": -70.2, "PBE0-D3(BJ)": -51.1, "r²SCAN-D4": -77.5, "LC-ωPBE-D3(BJ)": -58.2, "ωB97M-V in C-PCM": -97.5}, "energy_without_thermal_terms_by_ωB97M-V_kJ_per_mol": -133.5, "centre": "Sc6", "centre's_charge": 1.42, "centre's_neighbours": [{"atoms": "Sc6–O5", "group": "OH(Sc), which leaves", "length_ang": 4.039, "bond_order": 0, "charge": -0.86, "hydrogen_bonds_accepted": 1}, {"atoms": "Sc6–O1", "group": "OH", "length_ang": 2.04, "bond_order": 0.55, "charge": -0.91, "hydrogen_bonds_accepted": 1}, {"atoms": "Sc6–F9", "group": "F", "length_ang": 1.943, "bond_order": 0.63, "charge": -0.63, "hydrogen_bonds_accepted": 0}, {"atoms": "Sc6–O10", "group": "OH(O)", "length_ang": 2.193, "bond_order": 0.28, "charge": -0.46, "hydrogen_bonds_accepted": 0}, {"atoms": "Sc6–O11", "group": "O(O)", "length_ang": 2.035, "bond_order": 0.53, "charge": -0.6, "hydrogen_bonds_accepted": 0}, {"atoms": "Sc6–O13", "group": "OH₂", "length_ang": 2.162, "bond_order": 0.38, "charge": -0.74, "hydrogen_bonds_accepted": 0}, {"atoms": "Sc6–O14", "group": "OH₂", "length_ang": 2.254, "bond_order": 0.29, "charge": -0.7, "hydrogen_bonds_accepted": 0}]}], "barrier": {"at_25_C_kJ_per_mol": {"ωB97M-V": 46.4, "PBE0-D3(BJ)": 36.2, "r²SCAN-D4": 39.4, "LC-ωPBE-D3(BJ)": 41.9, "ωB97M-V in C-PCM": 46.5}, "range_over_the_methods_kJ_per_mol": 10.3, "that_range_as_percent_of_ωB97M-V's_barrier": 22, "by_ωB97M-V_it_runs": "from intermediate 3, a side well that is reached more easily than that top, to saddle 3", "its_parts_by_ωB97M-V_kJ_per_mol": {"energy_in_a_vacuum": 26.2, "the_continuum": 22.0, "zero_point_energy": -5.1, "thermal_enthalpy": -3.8, "minus_T_times_entropy": 7.2}, "the_same_rise_by_the_structures'_B3LYP-D4_kJ_per_mol": 42.6}, "rates": [{"celsius": 25, "barrier_by_ωB97M-V_kJ_per_mol": 46.4, "log10_of_the_rate_per_second_with_1_mol_per_L_of_etchant": {"ωB97M-V": 4.7, "PBE0-D3(BJ)": 6.5, "r²SCAN-D4": 5.9, "LC-ωPBE-D3(BJ)": 5.4, "ωB97M-V in C-PCM": 4.7}}, {"celsius": 80, "barrier_by_ωB97M-V_kJ_per_mol": 47.7, "log10_of_the_rate_per_second_with_1_mol_per_L_of_etchant": {"ωB97M-V": 5.8, "PBE0-D3(BJ)": 7.3, "r²SCAN-D4": 6.8, "LC-ωPBE-D3(BJ)": 6.5, "ωB97M-V in C-PCM": 5.8}}], "another_path": {"mechanism": "binding first: the metal takes a new group, beside its waters or in place of one, and the bond breaks afterwards", "points": ["the reactants' complex", "saddle 1", "intermediate 1", "saddle 2", "intermediate 2", {"point": "saddle 4", "what": "Between the two ends of its descents, Sc6–O10 goes from 2.20 to 2.08 Å and H21 moves from O10 to O3.", "unstable_mode_per_cm": "651i", "that_mode_mostly_changes": ["O3–H21", "O10–H21"], "free_energy_at_25_C_kJ_per_mol": {"ωB97M-V": -95.6, "PBE0-D3(BJ)": -79.8, "r²SCAN-D4": -109.0, "LC-ωPBE-D3(BJ)": -85.4, "ωB97M-V in C-PCM": -123.1}, "energy_without_thermal_terms_by_ωB97M-V_kJ_per_mol": -163.6, "note": "By ωB97M-V, with the thermal terms, it lies under a neighbouring minimum, and so is no barrier from that side.", "centre": "Sc6", "centre's_charge": 1.39, "centre's_neighbours": [{"atoms": "Sc6–O5", "group": "OH(Sc), which leaves", "length_ang": 2.109, "bond_order": 0.46, "charge": -0.82, "hydrogen_bonds_accepted": 0}, {"atoms": "Sc6–O7", "group": "OH", "length_ang": 2.06, "bond_order": 0.52, "charge": -0.9, "hydrogen_bonds_accepted": 1, "angle_from_the_leaving_atom": 88}, {"atoms": "Sc6–O8", "group": "OH₂", "length_ang": 2.28, "bond_order": 0.28, "charge": -0.71, "hydrogen_bonds_accepted": 0, "angle_from_the_leaving_atom": 174}, {"atoms": "Sc6–F9", "group": "F", "length_ang": 1.957, "bond_order": 0.61, "charge": -0.64, "hydrogen_bonds_accepted": 0, "angle_from_the_leaving_atom": 95}, {"atoms": "Sc6–O10", "group": "OH(O)", "length_ang": 2.14, "bond_order": 0.33, "charge": -0.51, "hydrogen_bonds_accepted": 0, "angle_from_the_leaving_atom": 96}, {"atoms": "Sc6–O11", "group": "O(O)", "length_ang": 2.058, "bond_order": 0.47, "charge": -0.57, "hydrogen_bonds_accepted": 1, "angle_from_the_leaving_atom": 94}], "other_changing_bonds": [{"atoms": "O3–H21", "length_ang": 1.225, "bond_order": 0.4}, {"atoms": "O10–H21", "length_ang": 1.193, "bond_order": 0.43}], "other_imaginary_modes_counted_as_real_per_cm": ["102i"]}, {"point": "intermediate 3", "what": "an intermediate with the bond whole, and a new group other than water on the metal", "molecules": "Sc₂H₁₃O₁₀F + H₂O", "free_energy_at_25_C_kJ_per_mol": {"ωB97M-V": -92.6, "PBE0-D3(BJ)": -74.3, "r²SCAN-D4": -103.1, "LC-ωPBE-D3(BJ)": -78.9, "ωB97M-V in C-PCM": -117.0}, "energy_without_thermal_terms_by_ωB97M-V_kJ_per_mol": -177.7, "centre": "Sc6", "centre's_charge": 1.4, "centre's_neighbours": [{"atoms": "Sc6–O5", "group": "OH(Sc), which leaves", "length_ang": 2.1, "bond_order": 0.44, "charge": -0.85, "hydrogen_bonds_accepted": 0}, {"atoms": "Sc6–F9", "group": "F", "length_ang": 1.956, "bond_order": 0.62, "charge": -0.64, "hydrogen_bonds_accepted": 0, "angle_from_the_leaving_atom": 149}, {"atoms": "Sc6–O10", "group": "O(O)", "length_ang": 2.023, "bond_order": 0.52, "charge": -0.57, "hydrogen_bonds_accepted": 1, "angle_from_the_leaving_atom": 103}, {"atoms": "Sc6–O11", "group": "O(O)", "length_ang": 2.032, "bond_order": 0.5, "charge": -0.57, "hydrogen_bonds_accepted": 1, "angle_from_the_leaving_atom": 98}, {"atoms": "Sc6–O13", "group": "OH₂", "length_ang": 2.223, "bond_order": 0.31, "charge": -0.73, "hydrogen_bonds_accepted": 0, "angle_from_the_leaving_atom": 84}, {"atoms": "Sc6–O14", "group": "OH₂", "length_ang": 2.259, "bond_order": 0.28, "charge": -0.7, "hydrogen_bonds_accepted": 0, "angle_from_the_leaving_atom": 82}]}, {"point": "saddle 5", "what": "Between the two ends of its descents, Sc6–O5 breaks.", "unstable_mode_per_cm": "97i", "that_mode_mostly_changes": ["O5–Sc6"], "free_energy_at_25_C_kJ_per_mol": {"ωB97M-V": -44.1, "PBE0-D3(BJ)": -36.0, "r²SCAN-D4": -62.6, "LC-ωPBE-D3(BJ)": -34.8, "ωB97M-V in C-PCM": -69.6}, "energy_without_thermal_terms_by_ωB97M-V_kJ_per_mol": -129.6, "centre": "Sc6", "centre's_charge": 1.43, "centre's_neighbours": [{"atoms": "Sc6–O5", "group": "OH(Sc), which leaves", "length_ang": 3.031, "bond_order": 0.07, "charge": -0.85, "hydrogen_bonds_accepted": 1}, {"atoms": "Sc6–F9", "group": "F", "length_ang": 1.924, "bond_order": 0.68, "charge": -0.61, "hydrogen_bonds_accepted": 0, "angle_from_the_leaving_atom": 155}, {"atoms": "Sc6–O10", "group": "O(O)", "length_ang": 2.028, "bond_order": 0.52, "charge": -0.57, "hydrogen_bonds_accepted": 1, "angle_from_the_leaving_atom": 94}, {"atoms": "Sc6–O11", "group": "O(O)", "length_ang": 2.059, "bond_order": 0.46, "charge": -0.55, "hydrogen_bonds_accepted": 1, "angle_from_the_leaving_atom": 82}, {"atoms": "Sc6–O13", "group": "OH", "length_ang": 2.024, "bond_order": 0.6, "charge": -0.91, "hydrogen_bonds_accepted": 1, "angle_from_the_leaving_atom": 75}, {"atoms": "Sc6–O14", "group": "OH₂", "length_ang": 2.192, "bond_order": 0.32, "charge": -0.76, "hydrogen_bonds_accepted": 0, "angle_from_the_leaving_atom": 55}]}, "the products' complex"], "barrier_at_25_C_kJ_per_mol": {"ωB97M-V": 48.5, "PBE0-D3(BJ)": 38.2, "r²SCAN-D4": 40.5, "LC-ωPBE-D3(BJ)": 44.1, "ωB97M-V in C-PCM": 50.3}}, "net_reaction": {"about": "That bond's reaction with the neutral reagent, between separate molecules in the continuum with no explicit water, each at 1 mol/L but for water, which is pure. The form of [OH][Sc]([OH])(<-[OH2])[O][Sc]([OH])(<-[OH2])[F] that is used has OH(Sc) and OH(Sc)(Sc) in place of the named form's O(Sc)(Sc) and OH₂(Sc), since none was found that is clearly lower by ωB97M-V. Against eight measured equilibria, ωB97M-V's net reactions are 28 kJ/mol (109%) too favourable for the four in which HF replaces a borate's OH, and 6 (47%) off on average for the rest.", "smiles": "OO + [OH][Sc]([OH])(<-[OH2])[O][Sc]([OH])(<-[OH2])[F] >> O[O][Sc]([OH])(<-[OH2])[F] + [OH][Sc]([OH])([OH])<-[OH2]", "free_energy_at_25_C_kJ_per_mol": {"ωB97M-V": 21.3, "PBE0-D3(BJ)": 28.8, "r²SCAN-D4": 18.1, "LC-ωPBE-D3(BJ)": 28.9, "CCSD(T)": 21.4, "ωB97M-V in C-PCM": 26.1}, "energy_without_thermal_terms_by_ωB97M-V_kJ_per_mol": 31.3}, "other_saddles_or_held_points": {"about": "These are the structures' own B3LYP-D4 energies, with no thermal terms, above the reactants' complex. None is on the paths above.", "list": [{"between": ["the products' complex", "an intermediate with the bond whole, and a new group other than water on the metal"], "is_a_saddle": true, "energy_kJ_per_mol": 42.1, "changing_bonds_ang": ["O–Sc 3.11"]}, {"between": ["intermediate 2", "an intermediate with the bond whole, and a new group other than water on the metal"], "is_a_saddle": true, "energy_kJ_per_mol": 50.6, "changing_bonds_ang": ["O–H 1.26", "O–H 1.42", "O–H 1.07", "O–H 1.17"]}]}, "starts_in_the_search": 10128, "doubts": ["Some of these results are doubtful; see the notes after them."], "series": ["M(OH)F(H₂O)–OM(OH)₂(H₂O), in which what changes is the element M", "Sc(OH)F(H₂O)–OSc(OH)₂(H₂O) with each etchant"], "structures_ang": {"the separate cluster": ["O 1.640 -1.200 -2.056", "Sc 1.354 0.301 -0.871", "O 2.395 1.868 -1.293", "O 1.647 -0.334 1.131", "O -0.656 0.709 -0.773", "Sc -1.919 0.126 0.752", "O -3.377 -0.952 0.058", "O -0.684 -0.930 1.917", "F -2.550 1.676 1.696", "H 2.375 -1.368 -2.662", "H 3.114 1.994 -1.928", "H 2.114 0.226 1.771", "H 0.742 -0.618 1.553", "H -4.328 -0.797 0.132", "H -1.057 1.171 -1.527", "H -0.810 -1.872 2.100"], "the reactants' complex": ["O 1.811 -1.433 -1.556", "Sc 1.707 0.521 -1.008", "O 3.397 1.112 -1.841", "O 1.671 2.534 0.048", "O 1.087 -0.057 0.913", "Sc -0.642 -1.167 1.295", "O -1.517 -0.861 -0.741", "O -1.549 0.525 1.930", "F -0.171 -2.019 2.967", "O -0.908 2.716 0.755", "O -1.606 2.653 -0.508", "O -0.065 0.985 -1.898", "O 0.401 -2.772 0.129", "O -2.477 -2.452 1.397", "H 2.618 -1.844 -1.895", "H 3.846 1.946 -1.647", "H 0.741 2.704 0.366", "H 1.926 3.307 -0.479", "H -1.028 -0.159 -1.279", "H -2.462 0.519 2.247", "H -1.191 1.849 1.234", "H 1.231 0.622 1.590", "H -1.016 2.059 -1.067", "H 1.009 -2.330 -0.568", "H -1.551 -1.650 -1.303", "H -2.796 -2.781 2.252", "H 0.966 -3.366 0.646", "H -0.166 1.073 -2.856", "H -3.267 -2.237 0.876"], "saddle 1": ["O 1.948 -1.125 -1.697", "Sc 2.033 0.662 -0.355", "O 3.022 1.883 -1.588", "O 1.307 2.203 1.045", "O 0.765 -0.584 0.853", "Sc -1.250 -0.464 1.251", "O 3.688 0.132 0.617", "O -1.764 -0.299 -0.745", "F -1.349 -1.829 2.630", "O -0.516 -2.360 -1.556", "O -0.588 -2.928 -0.232", "O 0.179 1.236 -1.575", "O -0.962 1.375 1.989", "O -3.492 -0.355 1.559", "H -0.066 2.171 -1.525", "H 2.615 2.359 -2.323", "H 0.394 1.975 1.437", "H 1.257 3.116 0.725", "H -1.298 -3.589 -0.319", "H -2.674 -0.157 -1.040", "H -1.075 -1.513 -1.408", "H 1.091 -1.496 0.874", "H 1.085 -1.614 -1.682", "H -1.682 2.010 2.103", "H -0.645 0.718 -1.320", "H -4.012 0.305 1.074", "H 2.175 -1.002 -2.631", "H -3.846 -0.359 2.463", "H 3.659 -0.468 1.374"], "intermediate 1": ["O 3.101 -1.424 -0.819", "Sc 1.531 -0.203 -0.922", "O 2.728 0.902 -2.516", "O 0.321 1.506 -1.043", "O 0.468 -1.001 0.719", "Sc -1.550 -0.885 1.160", "O -1.868 -1.316 -0.974", "O -1.364 0.154 2.890", "F -1.803 -2.691 1.815", "O -1.573 2.232 1.369", "O -1.691 1.233 0.325", "O 0.329 -1.179 -2.257", "O 2.672 1.123 0.583", "O -3.795 -0.645 1.186", "H 3.285 0.678 1.189", "H 3.341 0.389 -3.066", "H 2.242 1.479 -3.126", "H 0.673 2.404 -0.981", "H -2.570 -0.857 -1.458", "H -0.597 0.026 3.466", "H -1.425 1.622 2.158", "H 1.028 -1.252 1.469", "H -0.793 1.399 -0.292", "H 2.138 1.714 1.137", "H 0.595 -2.056 -2.567", "H -4.298 -1.092 1.886", "H 4.043 -1.233 -0.911", "H -4.151 0.257 1.139", "H -1.018 -1.282 -1.560"], "saddle 2": ["O 0.377 -3.113 2.132", "Sc -0.117 -1.604 0.944", "O -1.180 -0.696 2.781", "O -2.148 -2.605 0.622", "O -1.117 0.024 -0.016", "Sc -0.368 1.461 -1.300", "O 0.674 -0.216 -2.292", "O -0.750 3.087 -0.146", "F -1.866 1.551 -2.536", "O 1.671 2.703 0.683", "O 1.591 1.546 -0.190", "O 1.509 -0.341 1.317", "O 0.783 2.740 -2.762", "O 0.577 -2.310 -0.835", "H 1.752 2.753 -2.698", "H -1.289 0.269 2.776", "H -2.176 -3.573 0.672", "H -2.638 -2.369 -0.183", "H 0.699 -1.095 -1.754", "H -1.500 3.091 0.465", "H 0.734 3.052 0.575", "H -2.026 0.189 0.273", "H 1.599 0.646 0.540", "H 0.581 2.685 -3.709", "H 2.385 -0.728 1.456", "H -0.808 -0.911 3.651", "H 0.121 -3.293 3.045", "H 1.364 -2.871 -0.868", "H 1.565 -0.072 -2.642"], "intermediate 2": ["O 0.418 -0.644 -1.572", "Sc -1.410 0.548 -1.001", "O -0.248 2.145 -1.514", "O 3.351 0.855 2.502", "O -0.734 0.613 0.977", "Sc 1.233 0.656 1.702", "O -3.196 1.322 -0.790", "O 1.191 -1.315 2.137", "F 0.835 1.806 3.238", "O 1.728 2.090 0.078", "O 2.198 0.709 -0.137", "O -1.943 0.037 -3.137", "O -2.186 -1.536 -0.535", "O 0.089 -2.723 0.215", "H 0.429 -1.515 -1.113", "H -0.656 3.020 -1.571", "H -2.924 -1.578 0.093", "H 3.504 0.812 3.460", "H -3.987 1.324 -1.343", "H 1.945 -1.741 2.569", "H 0.932 2.183 -0.588", "H -1.368 0.259 1.618", "H -2.582 0.609 -3.591", "H -1.465 -2.112 -0.165", "H 0.535 -2.257 0.994", "H -1.217 -0.101 -3.767", "H 1.163 -0.134 -1.135", "H 0.310 -3.663 0.278", "H 4.058 0.330 2.096"], "saddle 3": ["O 1.477 -0.933 -1.634", "Sc -0.500 -0.440 -1.424", "O 0.333 1.534 -0.714", "O -2.428 0.625 -0.879", "O -0.608 -1.304 0.430", "Sc 1.626 -0.303 2.238", "O 0.041 0.741 2.847", "O 0.930 -2.341 2.074", "F 2.864 -0.373 3.692", "O 2.444 0.875 0.794", "O 2.794 -0.509 0.432", "O -1.423 -1.832 -2.479", "O -1.550 2.060 1.218", "O -0.585 0.819 -3.323", "H 2.245 -0.710 -0.466", "H 1.165 1.354 -0.192", "H -2.313 1.157 -0.050", "H -3.196 0.051 -0.734", "H -0.052 1.003 3.774", "H 1.535 -3.016 1.729", "H -0.275 1.961 -0.068", "H -1.429 -1.144 0.916", "H -1.657 -1.774 -3.415", "H -1.872 2.875 1.628", "H 0.239 -2.110 1.324", "H -0.991 1.581 1.907", "H 1.723 -1.774 -2.046", "H -0.570 0.366 -4.181", "H 0.033 1.563 -3.402"], "the products' complex": ["O -1.898 0.235 1.386", "Sc 0.743 0.359 -1.767", "O 2.219 0.983 -2.952", "O -0.740 1.045 -3.363", "O 0.381 2.036 -0.687", "Sc -0.420 0.143 2.790", "O 0.700 -1.561 -3.007", "O -1.153 -0.508 -0.949", "F -0.690 1.066 4.479", "O 0.696 -1.447 1.773", "O 1.382 -0.794 2.903", "O 1.790 -0.627 -0.338", "O 0.413 1.890 1.826", "O -1.570 -1.538 3.756", "H 0.038 -1.635 -3.713", "H 2.567 1.883 -2.889", "H 1.289 2.185 2.114", "H -1.616 0.627 -3.392", "H -0.444 1.109 -4.285", "H -1.333 -1.789 4.663", "H 1.193 -1.105 0.919", "H -0.195 2.742 -1.010", "H 2.754 -0.695 -0.357", "H 0.394 1.973 0.786", "H -2.778 -0.104 1.599", "H 0.668 -2.405 -2.530", "H -1.475 -0.228 -0.013", "H -1.268 -1.468 -1.005", "H -1.648 -2.371 3.264"], "saddle 4": ["O 0.817 -3.082 -0.135", "Sc -1.355 0.114 -0.935", "O 0.674 -0.008 -1.537", "O -3.318 0.192 -0.865", "O -0.875 -0.249 1.058", "Sc 0.899 0.345 2.032", "O 0.379 2.295 1.622", "O 2.694 1.200 3.147", "F 0.398 -0.385 3.778", "O 2.190 0.123 0.339", "O 2.043 -1.113 1.137", "O -1.600 0.558 -3.129", "O -1.025 2.222 -0.481", "O -1.335 -2.066 -1.264", "H 1.297 -2.314 0.303", "H 1.032 0.481 -2.291", "H -1.823 2.756 -0.353", "H -3.992 0.276 -1.551", "H -0.447 2.333 0.381", "H 3.365 1.654 2.611", "H 1.476 0.030 -0.612", "H -1.201 -1.106 1.369", "H -2.451 0.394 -3.566", "H -0.913 0.315 -3.769", "H 3.189 0.592 3.719", "H 1.063 2.979 1.582", "H 1.450 -3.456 -0.766", "H -0.523 -2.508 -0.863", "H -2.105 -2.572 -0.962"], "intermediate 3": ["O -2.382 1.158 -0.535", "Sc -1.071 -0.286 -1.085", "O -2.364 -1.746 -1.405", "O 0.717 -1.481 -1.724", "O -0.422 -0.768 0.847", "Sc 1.496 -0.570 1.680", "O -1.129 0.240 -3.289", "O -0.885 2.759 0.881", "F 2.642 -0.633 3.263", "O 2.508 0.414 0.230", "O 2.568 -1.055 0.023", "O 0.494 1.362 -1.147", "O 0.685 1.329 2.504", "O 1.176 -2.756 2.149", "H -0.770 1.104 -3.546", "H -2.132 -2.640 -1.691", "H 0.088 1.896 1.938", "H 1.055 -1.324 -2.618", "H 1.504 -1.346 -1.086", "H 1.925 -3.275 2.482", "H 1.325 1.023 -0.682", "H -1.133 -1.038 1.447", "H 0.191 2.106 -0.589", "H 1.294 1.933 2.956", "H -1.594 2.210 0.415", "H -1.979 0.157 -3.751", "H -3.277 0.924 -0.251", "H -1.285 3.608 1.116", "H 0.753 -3.305 1.469"], "saddle 5": ["O -2.394 0.956 -0.353", "Sc -0.976 -0.565 -1.117", "O -2.378 -1.842 -1.630", "O 0.788 -1.672 -1.666", "O -0.601 -1.155 0.784", "Sc 2.166 -0.349 1.722", "O -1.159 0.222 -3.225", "O -0.745 2.489 1.048", "F 3.701 -0.411 2.881", "O 2.679 0.459 -0.065", "O 2.682 -1.024 -0.153", "O 0.405 1.198 -1.106", "O 0.932 1.074 2.462", "O 1.219 -2.287 2.111", "H -0.825 1.107 -3.442", "H -2.885 -1.849 -2.453", "H 1.111 1.441 3.340", "H 1.081 -1.680 -2.589", "H 1.611 -1.412 -1.072", "H 0.963 -2.501 3.022", "H 1.317 0.932 -0.750", "H -1.105 -0.678 1.460", "H 0.094 1.888 -0.480", "H -0.114 1.990 1.665", "H -1.947 1.593 0.271", "H -1.962 0.092 -3.754", "H -3.188 0.628 0.097", "H -0.831 3.391 1.389", "H 0.364 -2.033 1.605"]}, "notes_on_the_results": {"doubts": ["For saddle 4: a further imaginary mode of 102i cm⁻¹ remained, though it was pushed along that mode and relaxed again."]}, "run_times": ["search by a learned potential (OrbMol-v2) plus a model of solvation (29 atoms): 579 s on 32 vCPUs (AMD EPYC).", "convergence of saddles, with the descents to their ends, by B3LYP-D4 in C-PCM water, in PySCF, 16 runs (29 atoms): 592 to 3,293 s each on 16 vCPUs (AMD EPYC, Intel Xeon).", "relaxation of the lowest candidates by B3LYP-D4 in C-PCM water, in PySCF, 13 runs (29 atoms): 65 to 865 s each on 16 vCPUs (AMD EPYC, Intel Xeon).", "search by a learned potential (OrbMol-v2) plus a model of solvation, 7 runs (13 to 29 atoms): 80 to 2,528 s each on 16 vCPUs (AMD EPYC, Intel Xeon).", "vibrations by B3LYP-D4 in C-PCM water, in PySCF, 11 runs (29 atoms): 782 to 1,284 s each on 32 vCPUs (AMD EPYC).", "def2-TZVPD single points in PySCF, in four functionals in SMD water, and in ωB97M-V also in C-PCM and a vacuum, 27 runs (29 atoms): 920 to 1,539 s each on 8 vCPUs (AMD EPYC, Intel Xeon).", "relaxation of the lowest candidates by B3LYP-D4 in C-PCM water, in PySCF, 2 runs (16 atoms): 301 to 351 s each on 8 vCPUs (AMD EPYC).", "vibrations by B3LYP-D4 in C-PCM water, in PySCF, 2 runs (16 atoms): 289 to 435 s each on 16 vCPUs (AMD EPYC, Intel Xeon).", "def2-TZVPD single points in PySCF, in four functionals in SMD water, and in ωB97M-V also in C-PCM and a vacuum, 6 runs (4 to 16 atoms): 22 to 655 s each on 4 vCPUs (AMD EPYC, Intel Xeon).", "relaxation of the lowest candidates by B3LYP-D4 in C-PCM water, in PySCF, 4 runs (4 to 13 atoms): 19 to 198 s each on 4 vCPUs (AMD EPYC).", "vibrations by B3LYP-D4 in C-PCM water, in PySCF, 4 runs (4 to 13 atoms): 13 to 184 s each on 4 vCPUs (AMD EPYC, Intel Xeon).", "search by a learned potential (OrbMol-v2) plus a model of solvation, 3 runs (4 to 10 atoms): 60 to 258 s each on 4 vCPUs (AMD EPYC)."]}